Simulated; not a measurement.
{"formula": "RbHo2Cu3S5", "space_group": "Cmcm", "property": "large polarons", "method": {"name": "r²SCAN, by Fröhlich's model and Feynman's solution of it, from the band masses, the Born charges and the vibrations at Γ", "program": "our DFT code", "known_error": "In our tests on six simple semiconductors and halides, the electrons' coupling lay within 20% of the value that follows from measurements in five (listed by Devreese, arXiv:cond-mat/0004497) and was half of it in CuCl (whose measured phonon we took from memory), and holes, edges of d or f bands and compounds of Pb, Bi or Po weren't tested; none of those tests used our PAW files with 4f in the core."}, "notes": ["With 4f held in the core, the band edges are those of the other electrons, and the real crystal may have a 4f level between them.", "Masses are in electron masses, at the polar phonons' energy from each band edge, and α is the Fröhlich coupling. The model leaves out short-range forces, which can trap a carrier whatever its α.", "Here k is in the reciprocal vectors of the cell that is given.", "The remaining notes are on the crystal's structure and ground state.", "Ho is calculated as trivalent, with its 4f electrons held in the core, so their moment and levels are left out. Its PAW file is pslibrary's, regenerated with an added f projector that was set by agreement with VASP.", "r²SCAN puts Cu's and Ag's filled d levels too high, so such a compound's gap is typically 0.6 to 1.1 eV too narrow, and can close."], "caution": "Some of these results are doubtful; see the notes after them.", "values": {"electron_frohlich_coupling": null, "electron_polaron_binding_meV": null, "electron_polaron_mass_m_e": null, "hole_frohlich_coupling": null, "hole_polaron_binding_meV": null, "hole_polaron_mass_m_e": null, "mean_longitudinal_polar_phonon_meV": null}, "structure": {"cell": {"a": 3.922, "b": 13.843, "c": 16.447}, "sites": [["Rb", "4c", 0, 0.0653, 0.25], ["Ho", "8f", 0, 0.1928, 0.5932], ["Cu", "4c", 0, 0.3459, 0.25], ["Cu", "8f", 0, 0.4174, 0.5368], ["S", "4c", 0, 0.7624, 0.25], ["S", "8f", 0, 0.167, 0.0688], ["S", "8f", 0, 0.4382, 0.1136]], "relaxed_in": "r²SCAN", "starting_structure": "a measured one from the Crystallography Open Database"}, "ground_state": {"method": "r²SCAN", "program": "our DFT code", "energy_above_hull_meV_per_atom": 0, "magnetic_order_without_4f_moments": "none"}, "notes_on_the_results": {"notes": ["A polar vibration is so soft that the coupling depends on small errors in the forces. The lowest polar one lies at 25 cm⁻¹, and its kinetic energy is 54% Cu, 32% Ho and 13% S. Adding (2.5 meV)² to the square of each vibration's energy changes the coupling by more than our limit of 8%.", "ε∞ is 7.00 and ε₀ is 17.2, and 1/ε∞ − 1/ε₀, as a mean over directions, is 0.0813. The longitudinal polar modes that screen most lie between 4 and 38 meV. One mean stands for them only roughly. Of all this, only ε∞ counts as a value.", "Electrons, at the zone-boundary point k = (0, 1, 0): the conductivity mass is 0.62, and α uses ⟨√m⟩² = 0.75. Summed over the polar modes, α is 2.01, and with a mean phonon of 21 meV the length √(ħ/2mω) is 15.7 Å. The polaron is bound by 42.5 meV, and its mass is 1.0. With the band's anisotropy, the coupling is taken to add to the polaron's mass as α = 2.40 would in a round band. By direction and band, the masses run from about 0.29 to 1.5 or more, so one mass stands for them only roughly. None of these numbers for the electrons counts as a value, since they rest on that soft vibration.", "Holes, at Γ: the conductivity mass is 0.68, and α uses ⟨√m⟩² = 0.84. Summed over the polar modes, α is 2.10, and with a mean phonon of 21 meV the length √(ħ/2mω) is 14.8 Å. The polaron is bound by 44.7 meV, and its mass is 1.2. With the band's anisotropy, the coupling is taken to add to the polaron's mass as α = 2.67 would in a round band. By direction and band, the masses run from about 0.27 to 1.9 or more, so one mass stands for them only roughly. Another valley at the zone-boundary point k = (0, 1, 0), 0.06 eV further from the gap, is left out. None of these numbers for the holes counts as a value, since they rest on that soft vibration."]}, "run_times": {"this_property": ["Our DFT code, r²SCAN DFPT Γ-point phonons, permittivity and Born charges with their ground state (22 atoms, 48 k-points, 384-point k-mesh for the field's response in a reduced basis): 25 min on 16 vCPUs (AMD EPYC).", "Our DFT code, r²SCAN single point with band energies, 4 runs (22 atoms, 24 k-points): from 9 s (bands at 19 k-points) to 18 s (bands at 56 k-points) on 16 vCPUs (AMD EPYC), summing to 55 s.", "Our DFT code, r²SCAN single point with band energies (22 atoms, 24 k-points, bands at 8 k-points): 20 s on 4 vCPUs (AMD EPYC).", "Together these used 7.1 vCPU-hours."]}}